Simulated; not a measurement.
{"formula": "Ag2Au3", "space_group": "I4/mmm", "property": "Bader charges", "method": {"name": "r²SCAN, with Bader's analysis of the density", "program": "our DFT code", "known_error": "In our tests on over 100 crystals, our DFT code's and VASP's mean charges of an element differed by 0.01 e in the median, and by about 0.3 e at most, in perchlorates, where our DFT code's match a calculation with all the electrons."}, "notes": ["Sites are numbered by element in the order of the structure's list, and are given only where an element's atoms differ by 0.05 e or more.", "A Bader charge is not an oxidation state: in a salt it's usually smaller, and in an alloy it also counts how the atoms share the space.", "Our own script averages the atoms' charges, and gives any maximum of the density on a bond between two like atoms of a non-metal or metalloid to those atoms.", "Electrons between the atoms, as in an electride, count as an atom's unless the density has a maximum there.", "The values leave out spin–orbit coupling."], "structure": {"cell": {"a": 2.894, "c": 20.769}, "sites": [["Ag", "4e", 0, 0, 0.4], ["Au", "2a", 0, 0, 0], ["Au", "4e", 0, 0, 0.1991]], "relaxed_in": "r²SCAN", "starting_structure": "a calculated one from the Alexandria database"}, "values": {"mean_charges_e": {"Ag": 0.23, "Au": -0.15}, "charges_of_unlike_sites_e": {"Au1": -0.22, "Au2": -0.12}, "mean_basin_volumes_Å3": {"Ag": 15.7, "Au": 18.5}}, "ground_state": {"method": "r²SCAN", "program": "our DFT code", "energy_above_hull_meV_per_atom": 6, "magnetic_order": "none"}, "notes_on_the_results": {"notes": ["The remaining notes are on the crystal's structure and ground state.", "Another structure of this formula, one from OQMD in space group P4/m, lies 6 meV per atom below the crystal."]}, "run_times": {"this_property": ["Our DFT code, r²SCAN single point with Bader charges (5 atoms, 1,152 k-points): 9 s on 4 vCPUs (AMD EPYC)."]}}